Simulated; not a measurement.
{"material": "amorphous SiO₂/largely crystalline HfO₂ with an oxide layer of 50% Ga and 50% Sn, at 3.6×10¹⁴ cations/cm²", "family": "thinner and thicker dipole layers between amorphous silica and largely crystalline hafnia", "design": {"dopant": "Sn", "codopant": "Ga", "share": 50, "cations": 4}, "added_cations_1e14_per_cm2": {"Ga": 1.81, "Sn": 1.81}, "method": "Learned potentials made this structure. NEP89 quenched the two films, and PET-MAD relaxed them, and then, with every mass set to 25 u, melted the middle of the stack at 5000 K, held it at 3200 K for 4.5 ps, cooled it to 1400 K in 9 ps and then to 100 K, and relaxed it. r²SCAN at 500 eV (PAW, Γ point, dipole correction) then relaxed it for up to 12 steps, towards 0.12 eV/Å. Atoms tagged 0 stayed where the potentials put them, and those tagged 2 moved as one body. The undoped stacks' and crystalline oxides' values were calculated beforehand in the DFT code, with the same PAW files. A threshold shift is the vacuum step of a blank, which is the same stack with a layer of HfO₂, less this stack's. The blank's layer has as many cations as this one. What HSE06 adds to the blank is taken from a blank with eight. No cell was tested for whether bonds still join the silica to the hafnia.", "check_against_measurements": "At this dose the method failed its check. With La, Al and Y, mean shifts from the blank were 0.165 V off, where predicting no shift gives 0.166, though the three came out in the measured order. From the stack with no layer, which wasn't the check's zero, they were 0.05 V off. The measured values were interpolated or scaled from other doses, and the other elements and quantities are unchecked at this one. No measured shift was compared for Ga. No measured shift was compared for Sn.", "limits": "There is no silicon channel, gate metal or fixed charge, and the layer was put at the interface by hand. The potentials have no explicit long-range electrostatics. PET-MAD's energies favour large dipoles more than r²SCAN's do, so it probably exaggerates differences between layers. The slab's free faces can set its gap. The melt's height is fixed by an assumed volume for each oxide, which the added thickness mostly repeats.", "note": "This is one small glass. Its step scatters from glass to glass by 0.6 to 1.2 V, depending on the layer, so only the mean of many is a prediction. A state's shares are as the DFT code divides it among the atoms, and another division would give other shares.", "zero_of_the_shifts": "The blank only adds HfO₂ to HfO₂, which should shift nothing, yet its vacuum step lies 0.21 ± 0.05 V from that of the stack with no layer, for an unknown cause. So the zero of these shifts is unsure by about that much, and those from the blank were mostly more negative than the measured ones.", "threshold_shift_of_all_cells_V": {"mean": 0.028, "standard_error": 0.079, "cells": 119, "mean_from_the_stack_with_no_layer": 0.277}, "r2SCAN": {"vacuum_step_hafnia_less_silica_eV": -1.376, "slab_gap_eV": 3.457, "highest_filled_state_shares": {"Si": 0.01, "O": 0.95, "Hf": 0.03, "Ga": 0.0, "Sn": 0.01}, "lowest_empty_state_shares": {"Si": 0.04, "O": 0.54, "Hf": 0.04, "Ga": 0.09, "Sn": 0.29}, "threshold_shift_V": -0.226, "largest_force_left_eV_per_angstrom": 0.119, "dopants": {"Ga": {"effective_coordination_number": 4.38, "oxygen_bond_angstrom": 1.873, "share_of_its_oxygens_on_Si": 0.11, "share_of_its_oxygens_on_Hf": 1.0}, "Sn": {"effective_coordination_number": 4.33, "oxygen_bond_angstrom": 1.957, "share_of_its_oxygens_on_Si": 0.67, "share_of_its_oxygens_on_Hf": 0.44}}, "Si_O_Si_bridges": 42, "oxygens_on_one_Si": 12, "O_O_bonds": 0}, "structure_from_the_learned_potentials": {"cell_angstrom": [10.5, 10.5, 28.0], "elements": "Si Si O O Si O O Si O Si Si Si O O O O Si Si O O O O Si O O O O O Si O Si O O O O O Si O Si O Si O O O O O O O O O Si O Si Si Si Si O Si O O O O O Si Si O O O O O O Si O O O O O O Hf O O O O O Hf O O Hf O Hf O O Hf O O O Hf Hf O Hf Hf O O Hf O O O O Hf Hf O Hf Hf Hf O O O O Hf O O O O O O O Hf O Hf Hf O O Hf O O O O Hf Hf Hf O Hf O O O O Ga O Sn Sn O O O Ga O", "tags": "10011110111001011101001010100101101010011100011111101000111000010011101011221221211222222111112112122221121222212121111222111111212221212121112211111111111", "positions_angstrom": [[5.332, 5.394, 13.871], [10.06, 7.42, 6.389], [2.42, 7.739, 7.528], [3.557, 7.959, 9.816], [1.348, 3.922, 13.03], [0.763, 3.434, 9.599], [4.238, 4.249, 10.088], [6.4, 3.985, 6.936], [5.478, 9.98, 10.464], [1.813, 9.768, 15.976], [7.8, 2.521, 11.464], [7.18, 6.887, 6.083], [9.618, 8.591, 7.441], [5.635, 0.126, 13.008], [2.889, 2.609, 8.452], [0.514, 9.258, 9.705], [10.228, 3.972, 10.693], [7.649, 4.852, 9.687], [6.654, 5.325, 5.993], [9.249, 4.956, 9.89], [2.307, 5.9, 5.732], [6.117, 7.909, 5.352], [3.79, 4.521, 11.62], [0.992, 3.598, 6.926], [3.284, 6.083, 11.709], [8.722, 7.001, 5.524], [8.562, 6.42, 12.826], [6.251, 1.048, 8.5], [8.091, 9.01, 7.806], [4.849, 4.223, 12.815], [3.432, 8.661, 8.378], [1.873, 0.323, 10.823], [5.777, 2.294, 15.877], [0.709, 1.144, 8.373], [2.58, 3.549, 12.048], [4.889, 4.062, 7.505], [7.272, 6.872, 11.971], [2.571, 5.163, 8.206], [4.986, 8.916, 5.978], [8.326, 9.686, 17.162], [1.474, 0.021, 9.232], [9.721, 4.412, 15.28], [0.806, 8.001, 5.485], [0.138, 6.085, 7.15], [6.625, 2.439, 6.355], [7.482, 1.067, 10.864], [7.05, 3.659, 10.611], [7.409, 2.617, 13.005], [0.36, 4.708, 11.994], [7.136, 6.239, 10.424], [3.279, 7.662, 11.367], [2.778, 10.134, 8.371], [0.97, 9.488, 11.276], [1.266, 2.675, 8.261], [3.678, 4.028, 8.572], [6.469, 0.862, 6.875], [4.346, 8.463, 12.26], [5.638, 9.389, 11.978], [1.785, 4.742, 14.376], [7.447, 4.266, 8.135], [7.717, 10.283, 6.819], [4.834, 8.659, 7.584], [3.55, 8.438, 5.291], [6.754, 0.164, 9.758], [1.484, 5.181, 6.98], [7.299, 7.582, 7.569], [3.043, 10.409, 16.786], [7.823, 9.534, 9.294], [9.416, 2.679, 11.288], [5.354, 0.035, 5.95], [7.023, 8.503, 11.955], [2.321, 7.546, 5.913], [0.683, 2.581, 13.579], [7.736, 5.883, 16.976], [3.635, 4.386, 22.658], [6.08, 7.881, 22.706], [6.326, 4.831, 15.009], [6.4, 6.129, 20.894], [7.516, 0.881, 21.174], [0.367, 7.068, 14.395], [3.679, 6.126, 20.697], [8.583, 0.586, 14.307], [2.75, 7.887, 18.838], [8.933, 9.628, 20.697], [7.517, 4.38, 21.18], [8.887, 7.881, 22.654], [3.634, 0.882, 22.649], [2.268, 7.878, 21.175], [6.075, 0.876, 22.698], [9.103, 2.549, 18.669], [10.33, 1.011, 18.54], [2.036, 2.968, 16.884], [0.782, 4.456, 16.496], [0.737, 9.188, 17.103], [8.881, 0.883, 22.65], [5.213, 6.739, 17.507], [9.155, 6.248, 14.754], [10.181, 6.128, 22.283], [2.281, 6.094, 16.854], [2.268, 4.38, 21.18], [4.933, 9.626, 22.277], [6.398, 2.631, 20.891], [1.153, 9.629, 20.896], [6.8, 7.832, 17.236], [4.782, 4.154, 17.919], [6.079, 4.376, 22.709], [6.018, 6.408, 12.851], [8.927, 2.634, 20.697], [4.93, 6.127, 22.285], [2.265, 0.881, 21.178], [3.678, 2.637, 20.699], [9.052, 5.99, 18.567], [7.52, 7.878, 21.179], [3.264, 2.657, 18.384], [1.149, 6.128, 20.888], [0.952, 0.251, 15.07], [4.863, 1.287, 18.347], [7.74, 7.687, 18.969], [6.525, 4.144, 16.887], [8.885, 4.386, 22.655], [3.681, 9.626, 20.693], [1.148, 2.629, 20.888], [2.491, 0.904, 19.145], [5.662, 9.407, 17.934], [2.492, 4.426, 19.104], [10.234, 4.183, 18.236], [6.475, 1.39, 14.237], [7.822, 2.534, 17.125], [10.18, 9.628, 22.284], [3.71, 5.959, 18.472], [0.83, 7.876, 22.705], [0.824, 0.881, 22.707], [4.93, 2.629, 22.284], [7.748, 0.85, 19.088], [0.828, 4.377, 22.705], [7.736, 4.357, 19.05], [3.637, 7.88, 22.648], [3.792, 9.944, 18.534], [10.179, 2.629, 22.282], [9.612, 9.708, 18.681], [10.326, 9.911, 12.314], [6.53, 0.804, 17.391], [6.404, 9.627, 20.886], [8.927, 6.131, 20.697], [6.518, 10.331, 15.566], [7.892, 7.838, 15.343], [1.124, 7.499, 17.758], [4.146, 6.202, 14.599], [10.404, 0.869, 13.588], [2.285, 6.714, 14.749], [10.335, 7.77, 19.067], [1.816, 8.221, 11.822], [10.297, 6.381, 16.931], [8.217, 9.6, 15.302], [2.56, 8.584, 15.175]]}, "structure_after_r2SCAN": {"cell_angstrom": [10.5, 10.5, 28.0], "elements": "Si Si O O Si O O Si O Si Si Si O O O O Si Si O O O O Si O O O O O Si O Si O O O O O Si O Si O Si O O O O O O O O O Si O Si Si Si Si O Si O O O O O Si Si O O O O O O Si O O O O O O Hf O O O O O Hf O O Hf O Hf O O Hf O O O Hf Hf O Hf Hf O O Hf O O O O Hf Hf O Hf Hf Hf O O O O Hf O O O O O O O Hf O Hf Hf O O Hf O O O O Hf Hf Hf O Hf O O O O Ga O Sn Sn O O O Ga O", "tags": "10011110111001011101001010100101101010011100011111101000111000010011101011221221211222222111112112122221121222212121111222111111212221212121112211111111111", "positions_angstrom": [[5.22, 5.176, 13.829], [10.06, 7.42, 6.389], [2.42, 7.739, 7.528], [3.521, 7.872, 9.781], [1.275, 3.616, 12.925], [0.717, 3.446, 9.565], [4.246, 4.238, 10.072], [6.4, 3.985, 6.936], [5.435, 9.809, 10.366], [1.562, 9.37, 15.786], [7.721, 2.449, 11.439], [7.18, 6.887, 6.083], [9.618, 8.591, 7.441], [5.464, 0.075, 12.851], [2.889, 2.609, 8.452], [0.494, 9.192, 9.576], [10.139, 3.884, 10.66], [7.583, 4.816, 9.699], [6.654, 5.325, 5.993], [9.176, 4.934, 9.933], [2.307, 5.9, 5.732], [6.117, 7.909, 5.352], [3.693, 4.402, 11.576], [0.992, 3.598, 6.926], [3.16, 5.96, 11.71], [8.722, 7.001, 5.524], [8.394, 6.171, 12.779], [6.251, 1.048, 8.5], [8.091, 9.01, 7.806], [4.7, 4.017, 12.79], [3.432, 8.661, 8.378], [1.782, 0.213, 10.822], [5.554, 2.028, 15.786], [0.709, 1.144, 8.373], [2.486, 3.386, 11.872], [4.889, 4.062, 7.505], [7.127, 6.73, 11.965], [2.571, 5.163, 8.206], [4.986, 8.916, 5.978], [8.075, 9.32, 16.96], [1.446, -0.012, 9.208], [9.609, 3.982, 15.131], [0.806, 8.001, 5.485], [0.138, 6.085, 7.15], [6.625, 2.439, 6.355], [7.324, 0.992, 10.902], [6.981, 3.614, 10.614], [7.406, 2.506, 13.004], [0.252, 4.501, 12.023], [7.013, 6.197, 10.385], [3.174, 7.54, 11.313], [2.778, 10.134, 8.371], [0.868, 9.352, 11.169], [1.266, 2.675, 8.261], [3.678, 4.028, 8.572], [6.469, 0.862, 6.875], [4.226, 8.349, 12.217], [5.512, 9.273, 11.912], [1.747, 4.348, 14.306], [7.447, 4.266, 8.135], [7.717, 10.283, 6.819], [4.834, 8.659, 7.584], [3.55, 8.438, 5.291], [6.691, 0.101, 9.74], [1.484, 5.181, 6.98], [7.299, 7.582, 7.569], [2.817, 9.912, 16.63], [7.829, 9.534, 9.292], [9.318, 2.553, 11.133], [5.354, 0.035, 5.95], [6.887, 8.372, 12.031], [2.321, 7.546, 5.913], [0.681, 2.204, 13.349], [7.66, 5.51, 16.791], [3.41, 3.964, 22.481], [5.855, 7.458, 22.529], [6.219, 4.559, 14.929], [6.175, 5.706, 20.717], [7.292, 0.459, 20.997], [0.199, 6.575, 14.311], [3.454, 5.703, 20.52], [8.38, 0.29, 14.162], [2.552, 7.475, 18.686], [8.709, 9.206, 20.52], [7.292, 3.958, 21.003], [8.663, 7.459, 22.478], [3.409, 0.459, 22.472], [2.043, 7.456, 20.998], [5.85, 0.454, 22.522], [8.914, 2.1, 18.489], [10.094, 0.541, 18.382], [1.848, 2.528, 16.72], [0.652, 4.058, 16.348], [0.493, 8.735, 16.887], [8.657, 0.461, 22.473], [5.141, 6.213, 17.47], [8.966, 5.836, 14.7], [9.957, 5.706, 22.106], [2.145, 5.729, 16.701], [2.044, 3.958, 21.003], [4.708, 9.204, 22.1], [6.174, 2.209, 20.714], [0.929, 9.207, 20.719], [6.621, 7.43, 17.072], [4.56, 3.721, 17.811], [5.854, 3.954, 22.532], [5.855, 6.207, 12.786], [8.702, 2.212, 20.52], [4.706, 5.705, 22.108], [2.04, 0.458, 21.001], [3.453, 2.214, 20.522], [8.902, 5.567, 18.409], [7.295, 7.456, 21.002], [3.058, 2.232, 18.228], [0.924, 5.706, 20.711], [0.697, -0.047, 14.998], [4.642, 0.85, 18.186], [7.584, 7.335, 18.791], [6.336, 3.797, 16.821], [8.661, 3.964, 22.478], [3.456, 9.204, 20.516], [0.923, 2.207, 20.711], [2.272, 0.478, 18.968], [5.44, 8.985, 17.683], [2.254, 4.015, 18.923], [10.021, 3.747, 18.072], [6.345, 1.246, 14.125], [7.637, 2.136, 16.946], [9.956, 9.206, 22.108], [3.526, 5.515, 18.326], [0.605, 7.454, 22.528], [0.6, 0.458, 22.53], [4.706, 2.207, 22.107], [7.511, 0.441, 18.914], [0.604, 3.954, 22.528], [7.49, 3.958, 18.848], [3.413, 7.457, 22.471], [3.585, 9.52, 18.368], [9.954, 2.207, 22.105], [9.351, 9.246, 18.496], [10.164, 9.71, 12.159], [6.31, 0.422, 17.217], [6.18, 9.205, 20.709], [8.703, 5.709, 20.52], [6.3, 10.09, 15.336], [7.679, 7.488, 15.186], [0.955, 7.104, 17.614], [4.043, 5.971, 14.587], [10.204, 0.603, 13.501], [2.14, 6.349, 14.623], [10.152, 7.357, 18.921], [1.691, 8.074, 11.704], [10.16, 5.954, 16.811], [7.937, 9.261, 15.083], [2.265, 8.269, 14.838]]}, "run_times": ["melt and quench of 2 cells with the learned potential PET-MAD, 64 runs (155 atoms): 1,915 to 4,981 s each on 4 vCPUs (AMD EPYC, Intel Xeon).", "r²SCAN relaxation, 128 runs (155 atoms): 108 to 999 s each on 16 vCPUs (AMD EPYC, Intel Xeon).", "HSE06 single point, 4 runs (155 atoms): 549 to 798 s each on 16 vCPUs (AMD EPYC, Intel Xeon)."]}